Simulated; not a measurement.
{"formula": "WCr", "space_group": "Pm-3m", "property": "relaxed structure and formation energy", "method": {"name": "r²SCAN", "program": "dft", "known_error": "On magnetic metals in our tests, it missed measured formation enthalpies by 0.08 eV per atom and volumes by 2% on average. Its competing phases and elements may have used any of our builds. Put on one zero, their energies agreed within 0.13 meV per atom in nine of ten, but about one magnetic run in fifty ended in another state."}, "notes": ["A learned potential took the relaxation's first steps, and DFT finished it. No distortion of lower symmetry was looked for, except any that an order of spins or orbitals brings, so the crystal may be unstable against one.", "The values with spin–orbit coupling rest on a further run, with no atom moved and the spins started along c. All the others leave it out.", "The hull is built from a list of measured and predicted phases of these elements, in the same method. Most of those were relaxed by a learned potential and then loosely by DFT, which in a few left the potential's cell as it was.", "In our tests the cohesive energies of 22 transition metals missed by 0.4 eV per atom on average, and a compound carries its elements' errors in proportion.", "The states at the Fermi level are averaged over about 0.1 eV.", "The formation energy is relative to bcc W and antiferromagnetic bcc Cr.", "r²SCAN puts the magnetic metals Cr, Fe and Co too low in energy beside many of their compounds, so one that has been made can seem unstable, most of all where that element is among its competing phases. In our tests, the formation energies of CoSb, Co₂P, Zr₂Co, HfCo₂, FeGe, FeSi and Cr₃Si lay about 0.1 to 0.2 eV per atom above measured ones, but those of Pt's alloys with Cr or Fe (CrPt₃, FePt, FePt₃ and Fe₃Pt) lay about as far below."], "caution": "Some of these results are doubtful; see the notes after them.", "structure": {"cell": {"a": 3.011}, "sites": [["W", "1a", 0, 0, 0], ["Cr", "1b", 0.5, 0.5, 0.5]], "relaxed_in": "r²SCAN", "before_relaxation": {"source": "a calculated one from the Alexandria database", "space_group": "Pm-3m", "cell": {"a": 3.03}, "sites": [["W", "1a", 0, 0, 0], ["Cr", "1b", 0.5, 0.5, 0.5]]}}, "values": {"formation_energy_eV_per_atom": 0.144, "energy_above_hull_meV_per_atom": 144, "cohesive_energy_eV_per_atom": 5.58, "band_gap_eV": 0.0, "states_at_fermi_level_per_eV_per_atom": 0.47, "unenhanced_sommerfeld_coefficient_mJ_per_K2_per_mol_of_atoms": 1.1, "density_g_per_cm3": 14.35, "volume_Å3_per_atom": 13.65, "magnetic_order": "ferromagnetic", "kind_of_order_is_decided_in_this_method": false, "net_moment_μB_per_formula_unit": 0.06, "formation_energy_with_spin_orbit_eV_per_atom": 0.15, "band_gap_with_spin_orbit_eV": 0.0, "states_at_fermi_level_with_spin_orbit_per_eV_per_atom": 0.42, "dimensions_of_bonding": 3, "is_polar": false, "nearest_neighbours_Å": {"W–Cr": 2.61}, "neighbours": {"W": "8 Cr at 2.61 Å and 6 W at 3.01 Å", "Cr": "8 W at 2.61 Å and 6 Cr at 3.01 Å"}, "lowest_mixture_of_other_formulas": [{"formula": "Cr", "share_of_atoms": 0.5}, {"formula": "W", "share_of_atoms": 0.5}], "energy_above_that_mixture_meV_per_atom": 144}, "notes_on_the_results": {"notes": ["Learned potentials relaxed some other structures of this formula and put them higher, and DFT didn't calculate them. The nearest is in space group Cmmm, and is estimated to lie about 95 meV per atom higher.", "The relaxed crystal is itself among the listed phases, one from Alexandria.", "The magnetic order is undecided, since the lowest states are too close to rank with confidence. DFT often gives a metal weak moments that the real one lacks, so this one's may not be real."]}, "run_times": {"relaxation_and_ground_state": ["The learned potential PET-OMat, first guess at the structure, which DFT may not use (2 atoms): 8 s on 4 vCPUs (Intel Xeon).", "r²SCAN single point, 9 runs: from 5 s (2 atoms, 500 k-points, spin-polarised) to 31 s (8 atoms, 864 k-points, spin-polarised, light settings) on 4 vCPUs (AMD EPYC), summing to 1.8 min.", "r²SCAN relaxation, 7 runs (2 atoms): from 11 s (8,788 k-points, 5 steps) to 20 s (8,788 k-points, spin-polarised, 5 steps) on 4 vCPUs (AMD EPYC), summing to 1.7 min.", "r²SCAN single point, 6 runs (spin-polarised, light settings): from 8 s (2 atoms, 2,662 k-points) to 63 s (4 atoms, 1,728 k-points) on 4 vCPUs (AMD EPYC), summing to 2.0 min.", "r²SCAN single point with band energies (2 atoms, 8,788 k-points, bands at 288 k-points, spin-polarised): 14 s on 4 vCPUs (AMD EPYC).", "r²SCAN single point with density of states (2 atoms, 5,324 k-points, spin-polarised): 13 s on 4 vCPUs (AMD EPYC).", "r²SCAN+SOC single point with density of states (2 atoms, 5,324 k-points): 41 s on 4 vCPUs (AMD EPYC).", "Together these used 27 vCPU-minutes."]}}